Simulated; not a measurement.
{"formula": "C12H18BrN4O3Re", "space_group": "P-1", "property": "refractive index and optical absorption", "method": {"name": "r²SCAN+rVV10 by independent particles, moved to HSE06's gap, without excitons, local fields, phonons or spin–orbit coupling", "program": "dft", "known_error": "In our tests on three crystals of molecules or rare-gas atoms the refractive index was 6 to 9% too high, partly because their relaxed cells are denser than the measured ones."}, "notes": ["If p, d or f levels of Re form a band edge, spin–orbit coupling mixes them, which can brighten a weak or forbidden transition, though not one that parity forbids, and can shrink the spread between polarisations.", "The onsets rest on HSE06's gap, which is too narrow in such crystals, and leave out excitons, which lower a real edge and so take back much of that error, or reverse it. In our two tests, that gap lay 0.3 and 0.4 eV above the measured edge of absorption.", "Coordinates of k are in the reciprocal axes of the conventional cell.", "The remaining notes are on the crystal's structure and ground state.", "In a crystal of molecules, the gap in r²SCAN+rVV10 was typically 35 to 45% narrower than by G₀W₀ in our tests."], "caution": "Some of these results are doubtful; see the notes after them.", "values": {"refractive_index_at_long_wavelengths": 1.8, "electronic_permittivity": 3.23, "refractive_index_at_589_nm": 1.84, "refractive_index_at_589_nm_by_polarisation": {"at 26° from c": 1.76, "at 16° from a": 1.88, "at 20° from b": 1.88}, "birefringence_at_long_wavelengths": 0.108, "birefringence_at_589_nm": 0.126, "abbe_number": 25, "onset_of_direct_absorption_at_1_per_μm_eV": 4.86, "onset_above_band_gap_eV": 0.02, "onset_of_direct_absorption_at_10_per_μm_eV": 4.89, "direct_absorption_at_589_nm_per_μm": 0, "efficiency_of_an_ideal_solar_cell_0.5_μm_thick_by_direct_absorption_percent": 0.0}, "structure": {"cell": {"a": 8.543, "b": 9.008, "c": 10.378, "alpha": 90.13, "beta": 84.39, "gamma": 75.09}, "sites": [["N", "2i", 0.1101, 0.202, 0.1376], ["N", "2i", 0.3212, 0.954, 0.2942], ["N", "2i", 0.3621, 0.3463, 0.1468], ["N", "2i", 0.3626, 0.0882, 0.3166], ["H", "2i", -0.0124, 0.2528, 0.136], ["H", "2i", 0.0148, 0.014, 0.1032], ["H", "2i", 0.0691, 1.0072, 0.3383], ["H", "2i", 0.1233, 0.3711, 0.0008], ["H", "2i", 0.1572, 0.8357, 0.2487], ["H", "2i", 0.1773, 0.1828, 0.9334], ["H", "2i", 0.2254, 0.9787, 0.0589], ["H", "2i", 0.3234, 0.8073, 0.7251], ["H", "2i", 0.2979, 0.1798, 0.6648], ["H", "2i", 0.3266, 0.456, 0.1137], ["H", "2i", 0.2867, 0.8977, 0.5766], ["H", "2i", 0.3789, 0.6612, 0.1904], ["H", "2i", 0.4245, 0.2807, 0.9483], ["H", "2i", 0.4301, 0.1272, 0.0559], ["H", "2i", 0.4802, 0.3338, 0.1654], ["H", "2i", 0.4561, 0.7391, 0.5843], ["H", "2i", 0.4395, 0.4069, 0.7343], ["H", "2i", 0.3695, 0.6366, 0.3601], ["Re", "2i", 0.1849, 0.3116, 0.3083], ["C", "2i", 0.0369, 0.5049, 0.2808], ["C", "2i", 0.0272, 0.263, 0.432], ["C", "2i", 0.1274, 0.0335, 0.1328], ["C", "2i", 0.1608, 0.955, 0.2595], ["C", "2i", 0.1882, 0.2523, 0.0169], ["C", "2i", 0.2605, 0.4058, 0.4458], ["C", "2i", 0.3631, 0.2439, 0.0345], ["C", "2i", 0.3826, 0.8426, 0.6361], ["C", "2i", 0.4197, 0.1127, 0.6761], ["C", "2i", 0.4392, 0.6714, 0.2771], ["C", "2i", 0.4506, 0.8309, 0.2971], ["C", "2i", 0.4785, 0.9529, 0.6642], ["O", "2i", 0.0682, 0.7692, 0.4933], ["O", "2i", 0.0506, 0.3769, 0.736], ["O", "2i", 0.3026, 0.4649, 0.5304], ["Br", "2i", 0.2498, 0.6591, 0.9552]], "relaxed_in": "r²SCAN+rVV10", "starting_structure": "a measured one from the Crystallography Open Database"}, "ground_state": {"method": "r²SCAN+rVV10", "program": "dft", "energy_above_hull_meV_per_atom": 156, "magnetic_order": "none"}, "notes_on_the_results": {"notes": ["Every transition is moved up by 0.82 eV, which makes the least direct gap 4.86 eV, as in HSE06. That is also its band gap, to within 0.02 eV.", "The transition across r²SCAN+rVV10's least direct gap, at a point near k = (0.38, 0.21, 0.16), is weak: its Kane energy 2|p|²/m is 0.15 eV, as a mean over polarisations. The first transition at that point whose mean Kane energy is 1 eV or more lies 0.22 eV higher. But absorption is strong just above that gap, so the transition across the least direct gap doesn't describe the edge.", "Some polarisation reaches 1 per μm at 4.86 eV, and at 4.95 eV all of them do, a spread of 0.09 eV. The first polarisation lies at 41° from b and the last at 46° from c, 90° apart.", "Up to 12 eV, the mean ε₂, smoothed by 0.1 eV, has peaks of 4.6 at 5.3 eV and 3.7 at 6.8 eV.", "Spin–orbit coupling, which is left out, narrows the least direct gap by 0.10 eV, and may move the onsets by as much.", "The remaining notes are on the crystal's structure and ground state.", "Its volume ends 5% smaller than in the measured structure from which it began. The calculation leaves out thermal and zero-point expansion."]}, "run_times": {"this_property": ["HSE06 single point with band energies (78 atoms, 8 k-points, bands at 6 k-points): 44 s on 32 vCPUs (Intel Xeon).", "r²SCAN+rVV10 single point with independent-particle optics (78 atoms, 24 k-points, 12-point k-mesh for the optics, 323 bands, k·p interpolation between the k-points): 91 s on 16 vCPUs (Intel Xeon).", "r²SCAN+rVV10 single point with independent-particle optics (78 atoms, 24 k-points, 1 k-point for the optics, 127 empty bands): 30 s on 16 vCPUs (AMD EPYC).", "Together these used 56 vCPU-minutes."]}}